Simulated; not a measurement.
{"formula": "MnCrTi(PO4)3", "space_group": "R3c", "property": "orbital make-up of the electronic states", "method": {"name": "r²SCAN+U (U = 1.7 eV on Mn, 1 eV on Cr and 1.4 eV on Ti), with Löwdin's projections of the states", "program": "our DFT code", "known_error": "In our tests on eleven compounds of Cr to Ni, VASP's U, which acts on other orbitals than our DFT code's, gave the d states 1 to 9 points more of the valence edge, in one made the lowest empty state another band's, and moved the d states' centre up by up to 0.4 eV and the anion's p down by up to 0.6 in the five where those were compared, while another choice of orbitals often changes a share by 10 to 60% of itself."}, "notes": ["Our DFT code projects the states on free atoms' orbitals, made orthogonal by Löwdin's method, and our own script averages over energy, so counts and shares are approximate.", "A shell's centre is the mean energy of the middle 80% of its filled states, over all its element's atoms, and its marks are the means around their 10% and 90% points. Its count includes its share of the bonds, so a formally empty shell has one too.", "What a shell has below the lowest energy that is counted, as in the 2s bands of N, O and F, is left out, so its count can be short.", "Energies are from the valence-band top, and states are counted down to −12 eV. A shell may have gaps between its marks, so its centre is a mean and needn't be a level. Weight in a distant band can pull a mark far out, and the centre too.", "The U lowers the filled states of the shell that it acts on and raises the empty ones, so these figures depend on its size.", "The shares of the highest filled and the lowest empty state are means over any states that are degenerate with them. Those within 0.3 eV can differ, since a flatter band nearby can outweigh that state.", "The rest of the states lies in shells that aren't named, such as most elements' outer s, or in no orbital, as between the atoms. Most metals' empty p shells aren't projected on, so their neighbours' counts and shares take in part of that weight.", "The remaining notes are on the crystal's structure and ground state.", "In our tests on oxides, the gap in r²SCAN with a U missed measured ones by 0.5 eV on average, and was about as often too wide as too narrow.", "r²SCAN+U can choose the wrong magnetic order, or give one to a crystal that really has none."], "caution": "The crystal's structure or ground state is in some doubt; see the notes after the results.", "values": {"filled_shells": {"Mn 3d": {"electrons_per_atom": 5.1, "centre_eV": -2.32, "lower_mark_eV": -4.7, "upper_mark_eV": -0.6}, "Cr 3d": {"electrons_per_atom": 4.0, "centre_eV": -2.3, "lower_mark_eV": -6.4, "upper_mark_eV": -0.1}, "Ti 3d": {"electrons_per_atom": 1.9, "centre_eV": -4.84, "lower_mark_eV": -8.1, "upper_mark_eV": -2.0}, "P 3p": {"electrons_per_atom": 1.0, "centre_eV": -6.02, "lower_mark_eV": -7.3, "upper_mark_eV": -3.0}, "O 2p": {"electrons_per_atom": 5.0, "centre_eV": -3.8, "lower_mark_eV": -7.4, "upper_mark_eV": -1.3}}, "shares_within_0.3_eV_of_the_valence_band_top_percent": {"Cr 3d": 51, "O 2p": 43, "P 3p": 1, "Ti 3d": 1, "the rest": 3}, "shares_within_0.3_eV_of_the_conduction_band_bottom_percent": {"Ti 3d": 81, "O 2p": 13, "P 3p": 2, "Cr 3d": 1, "the rest": 4}, "shares_of_the_highest_filled_state_percent": {"Cr 3d": 48, "O 2p": 48, "the rest": 3}, "shares_of_the_lowest_empty_state_percent": {"Ti 3d": 81, "O 2p": 11, "Mn 3d": 1, "P 3p": 1, "the rest": 6}, "other_spins_edge_below_the_valence_band_top_eV": 0.33, "other_spins_edge_above_the_conduction_band_bottom_eV": 0.01, "top_and_bottom_have_opposite_spins": false}, "structure": {"cell": {"a": 8.532, "c": 20.923}, "sites": [["Mn", "6a", 0, 0, 0.0009], ["Cr", "6a", 0, 0, 0.1414], ["Ti", "6a", 0, 0, 0.3543], ["P", "18b", 0.0002, 0.2917, 0.248], ["O", "18b", 0.0002, 0.1943, 0.1883], ["O", "18b", 0.0238, 0.1857, 0.9207], ["O", "18b", 0.1444, 0.4774, 0.9755], ["O", "18b", 0.1666, 0.4828, 0.2449]], "relaxed_in": "r²SCAN+U (U = 1.7 eV on Mn, 1 eV on Cr and 1.4 eV on Ti)", "starting_structure": "a calculated one from the Materials Project"}, "ground_state": {"method": "r²SCAN+U", "program": "our DFT code", "energy_above_hull_meV_per_atom": 0, "magnetic_order": "ferrimagnetic", "kind_of_order_is_decided_in_this_method": false}, "notes_on_the_results": {"notes": ["The remaining notes are on the crystal's structure and ground state.", "The magnetic order is undecided, since the lowest states are too close to rank with confidence.", "The gap depends on the order: in r²SCAN+U and on the same k-points, another state, with opposed spins and no net moment, has a gap that is 0.07 eV wider."]}, "run_times": {"this_property": ["Our DFT code, r²SCAN+U single point with density of states (36 atoms, 4×4×4 k-mesh, 8×8×8 k-mesh for the density of states, spin-polarised): 2.8 min on 16 vCPUs (AMD EPYC)."]}}